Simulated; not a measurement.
{"formula": "Zr2Co", "space_group": "I4/mcm", "property": "magnetic order and moments", "units": {"net spin moment": "μB per formula unit", "spin moment of Zr": "μB", "spin moment of Co": "μB"}, "notes": ["An atom's calculated moment is the spin within a sphere whose radius is about 0.4 of its shortest bond. That isn't what is measured: in an ionic crystal it leaves out part of the ion's spin, a tenth in one test. So no difference from a measured moment is worked out.", "The measured volume is a single paper's, mostly at room temperature, and other papers' can differ from it by 1 or 2%.", "A ground state's magnetic order is among collinear orders.", "A ground state's net spin moment is of the spins alone.", "A ground state's spin moment of Zr is of the spin within an atomic sphere.", "A ground state's spin moment of Co is of the spin within an atomic sphere.", "A hybrid's magnetic order is among a few collinear orders from r²SCAN's search.", "The starting structure is a measured one from the Crystallography Open Database, with 6 atoms in the primitive cell.", "Each ground state has the lowest of a few collinear magnetic orders, which needn't be the real crystal's.", "A method without structure_from relaxed the crystal itself. Its time sums all of its runs on this crystal, with any search of magnetic orders. A method with structure_from starts from that ground state, whose runs its time leaves out, and so does one with relaxed_again_from, which then relaxes the crystal by its own method. Runs on elements and free atoms, which many crystals share, are mostly left out too. Machines differ, so like runs' times can differ severalfold. K-points are counted before symmetry."], "calculated": {"the local density approximation": [{"method": "LDA", "program": "our DFT code", "values": {"magnetic order": "none", "net spin moment": 0.0, "spin moment of Zr": 0.0, "spin moment of Co": 0.0}, "volume_above_measured_percent": -8.3, "vCPU_hours": 0.15, "longest_run": "Our DFT code, LDA single point with band energies (6 atoms, 8×8×8 k-mesh, bands at 216 k-points): 20 s on 4 vCPUs (Intel Xeon)"}], "GGAs": [{"method": "BLYP", "program": "our DFT code", "values": {"magnetic order": "none", "net spin moment": 0.0, "spin moment of Zr": 0.0, "spin moment of Co": 0.0}, "volume_above_measured_percent": 3.1, "vCPU_hours": 0.16, "longest_run": "Our DFT code, BLYP single point with band energies (6 atoms, 360 k-points, bands at 197 k-points): 20 s on 4 vCPUs (Intel Xeon)"}, {"method": "PBE", "program": "VASP 6.6.1", "values": {"magnetic order": "none", "net spin moment": 0.0, "spin moment of Zr": 0.0, "spin moment of Co": 0.0}, "volume_above_measured_percent": -1.0}, {"method": "PBE", "program": "our DFT code", "values": {"magnetic order": "none", "net spin moment": 0.0, "spin moment of Zr": 0.0, "spin moment of Co": 0.0}, "volume_above_measured_percent": -1.0, "vCPU_hours": 0.16, "longest_run": "Our DFT code, PBE single point with band energies (6 atoms, 8×8×8 k-mesh, bands at 197 k-points): 20 s on 4 vCPUs (Intel Xeon)"}, {"method": "PBEsol", "program": "our DFT code", "values": {"magnetic order": "none", "net spin moment": 0.0, "spin moment of Zr": 0.0, "spin moment of Co": 0.0}, "volume_above_measured_percent": -5.3, "vCPU_hours": 0.14, "longest_run": "Our DFT code, PBEsol single point with band energies (6 atoms, 8×8×8 k-mesh, bands at 197 k-points): 12 s on 4 vCPUs (AMD EPYC)"}, {"method": "PBEsol", "program": "VASP 6.6.1", "values": {"magnetic order": "none", "net spin moment": 0.0, "spin moment of Zr": 0.0, "spin moment of Co": 0.0}, "volume_above_measured_percent": -5.1}, {"method": "revPBE", "program": "our DFT code", "values": {"magnetic order": "none", "net spin moment": 0.0, "spin moment of Zr": 0.0, "spin moment of Co": 0.0}, "volume_above_measured_percent": 0.8, "vCPU_hours": 0.16, "longest_run": "Our DFT code, revPBE single point with band energies (6 atoms, 360 k-points, bands at 197 k-points): 13 s on 4 vCPUs (AMD EPYC)"}, {"method": "RPBE", "program": "our DFT code", "values": {"magnetic order": "none", "net spin moment": 0.0, "spin moment of Zr": 0.0, "spin moment of Co": 0.0}, "volume_above_measured_percent": 1.6, "vCPU_hours": 0.19, "longest_run": "Our DFT code, RPBE single point with band energies (6 atoms, 360 k-points, bands at 197 k-points): 20 s on 4 vCPUs (Intel Xeon)"}], "GGAs with dispersion forces": [{"method": "BEEF-vdW", "program": "VASP 6.6.1", "values": {"magnetic order": "none", "net spin moment": 0.0, "spin moment of Zr": 0.0, "spin moment of Co": 0.0}, "volume_above_measured_percent": -0.5}, {"method": "optB86b-vdW", "program": "VASP 6.6.1", "values": {"magnetic order": "none", "net spin moment": 0.0, "spin moment of Zr": 0.0, "spin moment of Co": 0.0}, "volume_above_measured_percent": -3.6}, {"method": "optB88-vdW", "program": "VASP 6.6.1", "values": {"magnetic order": "none", "net spin moment": 0.0, "spin moment of Zr": 0.0, "spin moment of Co": 0.0}, "volume_above_measured_percent": -2.2}, {"method": "PBE+D3", "program": "our DFT code", "values": {"magnetic order": "none", "net spin moment": 0.0, "spin moment of Zr": 0.0, "spin moment of Co": 0.0}, "volume_above_measured_percent": -5.1, "vCPU_hours": 0.15, "longest_run": "Our DFT code, PBE+D3 single point with band energies (6 atoms, 8×8×8 k-mesh, bands at 197 k-points): 13 s on 4 vCPUs (AMD EPYC)"}, {"method": "rev-vdW-DF2", "program": "VASP 6.6.1", "values": {"magnetic order": "none", "net spin moment": 0.0, "spin moment of Zr": 0.0, "spin moment of Co": 0.0}, "volume_above_measured_percent": -3.4}, {"method": "revPBE+D3", "program": "our DFT code", "values": {"magnetic order": "none", "net spin moment": 0.0, "spin moment of Zr": 0.0, "spin moment of Co": 0.0}, "volume_above_measured_percent": -6.6, "vCPU_hours": 0.15, "longest_run": "Our DFT code, revPBE+D3 single point with band energies (6 atoms, 8×8×8 k-mesh, bands at 197 k-points): 13 s on 4 vCPUs (AMD EPYC)"}, {"method": "rVV10", "program": "VASP 6.6.1", "values": {"magnetic order": "none", "net spin moment": 0.0, "spin moment of Zr": 0.0, "spin moment of Co": 0.0}, "volume_above_measured_percent": 0.5}, {"method": "vdW-DF-cx", "program": "VASP 6.6.1", "values": {"magnetic order": "none", "net spin moment": 0.0, "spin moment of Zr": 0.0, "spin moment of Co": 0.0}, "volume_above_measured_percent": -4.8}, {"method": "vdW-DF2", "program": "VASP 6.6.1", "values": {"magnetic order": "none", "net spin moment": 0.0, "spin moment of Zr": 0.0, "spin moment of Co": 0.0}, "volume_above_measured_percent": 5.0}, {"method": "vdW-DF3-opt2", "program": "VASP 6.6.1", "values": {"magnetic order": "none", "net spin moment": 0.0, "spin moment of Zr": 0.0, "spin moment of Co": 0.0}, "volume_above_measured_percent": -3.7}], "meta-GGAs": [{"method": "revTPSS", "program": "VASP 6.6.1", "values": {"magnetic order": "none", "net spin moment": 0.0, "spin moment of Zr": 0.0, "spin moment of Co": 0.0}, "volume_above_measured_percent": -4.0}, {"method": "r²SCAN", "program": "our DFT code", "qualified_as": {"net spin moment": "in its own antiferromagnetic order"}, "notes": ["In our tests r²SCAN made most magnetic metals' net moments too large, a few by over half. A weak moment can be several times too large, and even a large one may not be real."], "values": {"magnetic order": "antiferromagnetic", "net spin moment": 0.0, "spin moment of Zr": 0.0, "spin moment of Co": 0.86}, "volume_above_measured_percent": 0.0, "vCPU_hours": 0.83, "longest_run": "Our DFT code, r²SCAN single point (12 atoms, 180 k-points, spin-polarised, light settings): 36 s on 16 vCPUs (Intel Xeon)"}, {"method": "r²SCAN", "program": "VASP 6.6.1", "qualified_as": {"net spin moment": "in its own antiferromagnetic order"}, "notes": ["In our tests r²SCAN made most magnetic metals' net moments too large, a few by over half. A weak moment can be several times too large, and even a large one may not be real."], "values": {"magnetic order": "antiferromagnetic", "net spin moment": 0.0, "spin moment of Zr": 0.0, "spin moment of Co": 0.89}, "volume_above_measured_percent": 0.0}, {"method": "r²SCAN", "program": "ABINIT 10.8.3", "qualified_as": {"magnetic order": "undecided", "net spin moment": "in its own antiferromagnetic order"}, "notes": ["In our tests r²SCAN made most magnetic metals' net moments too large, a few by over half. A weak moment can be several times too large, and even a large one may not be real."], "values": {"magnetic order": "antiferromagnetic", "net spin moment": 0.0, "spin moment of Zr": 0.02, "spin moment of Co": 0.54}, "volume_above_measured_percent": -0.9}, {"method": "r²SCAN+D3", "program": "our DFT code", "qualified_as": {"net spin moment": "in its own antiferromagnetic order"}, "notes": ["In our tests, without D3, r²SCAN made most magnetic metals' net moments too large, a few by over half. A weak moment can be several times too large, and even a large one may not be real."], "values": {"magnetic order": "antiferromagnetic", "net spin moment": 0.0, "spin moment of Zr": 0.0, "spin moment of Co": 0.78}, "volume_above_measured_percent": -2.0, "vCPU_hours": 1.2, "longest_run": "Our DFT code, r²SCAN+D3 single point (6 atoms, 7×7×7 k-mesh, spin-polarised, light settings): 68 s on 4 vCPUs (AMD EPYC)"}, {"method": "r²SCAN+D4", "program": "our DFT code", "qualified_as": {"net spin moment": "in its own antiferromagnetic order"}, "notes": ["In our tests, without D4, r²SCAN made most magnetic metals' net moments too large, a few by over half. A weak moment can be several times too large, and even a large one may not be real."], "values": {"magnetic order": "antiferromagnetic", "net spin moment": 0.0, "spin moment of Zr": 0.0, "spin moment of Co": 0.84}, "volume_above_measured_percent": -0.6, "vCPU_hours": 1.2, "longest_run": "Our DFT code, r²SCAN+D4 single point (24 atoms, 72 k-points, spin-polarised, light settings): 48 s on 16 vCPUs (Intel Xeon)"}, {"method": "r²SCAN+rVV10", "program": "our DFT code", "qualified_as": {"net spin moment": "in its own antiferromagnetic order"}, "notes": ["In our tests, without rVV10, r²SCAN made most magnetic metals' net moments too large, a few by over half. A weak moment can be several times too large, and even a large one may not be real."], "values": {"magnetic order": "antiferromagnetic", "net spin moment": 0.0, "spin moment of Zr": 0.0, "spin moment of Co": 0.82}, "volume_above_measured_percent": -1.2, "vCPU_hours": 1.0, "longest_run": "Our DFT code, r²SCAN+rVV10 single point (6 atoms, 7×7×7 k-mesh, spin-polarised, light settings): 1.7 min on 4 vCPUs (AMD EPYC)"}], "hybrid functionals": [{"method": "B3LYP", "program": "our DFT code", "qualified_as": {"net spin moment": "in its own antiferromagnetic order"}, "notes": ["In a magnetic alloy or element, B3LYP has several states of the d orbitals, and one of lower symmetry may lie below this one. In our tests in HSE06 one did in four of eight such metals, by 0.04 to 0.21 eV per atom. Opposed spins can themselves lower the symmetry and reach such a state, so the difference between the two orders may be off by as much."], "values": {"magnetic order": "antiferromagnetic", "net spin moment": 0.0, "spin moment of Zr": 0.0, "spin moment of Co": 1.45}, "volume_above_measured_percent": 5.3, "vCPU_hours": 43, "longest_run": "Our DFT code, B3LYP relaxation (12 atoms, 108 k-points, spin-polarised, 6 steps): 99 min on 16 vCPUs (Intel Xeon)"}, {"method": "HSE06", "program": "our DFT code", "qualified_as": {"net spin moment": "in its own antiferromagnetic order"}, "notes": ["In a magnetic alloy or element, HSE06 has several states of the d orbitals, and one of lower symmetry may lie below this one. In our tests in HSE06 one did in four of eight such metals, by 0.04 to 0.21 eV per atom. Opposed spins can themselves lower the symmetry and reach such a state, so the difference between the two orders may be off by as much."], "values": {"magnetic order": "antiferromagnetic", "net spin moment": 0.0, "spin moment of Zr": 0.0, "spin moment of Co": 1.66}, "volume_above_measured_percent": 3.7, "vCPU_hours": 23, "longest_run": "Our DFT code, HSE06 relaxation (12 atoms, 108 k-points, spin-polarised, 6 steps): 35 min on 16 vCPUs (AMD EPYC)"}, {"method": "HSE06+D3", "program": "our DFT code", "qualified_as": {"net spin moment": "in its own antiferromagnetic order"}, "notes": ["In a magnetic alloy or element, HSE06+D3 has several states of the d orbitals, and one of lower symmetry may lie below this one. In our tests in HSE06 one did in four of eight such metals, by 0.04 to 0.21 eV per atom. Opposed spins can themselves lower the symmetry and reach such a state, so the difference between the two orders may be off by as much."], "values": {"magnetic order": "antiferromagnetic", "net spin moment": 0.0, "spin moment of Zr": 0.0, "spin moment of Co": 1.54}, "volume_above_measured_percent": -2.2, "vCPU_hours": 32, "longest_run": "Our DFT code, HSE06+D3 relaxation (12 atoms, 108 k-points, spin-polarised, 7 steps): 72 min on 16 vCPUs (Intel Xeon)"}, {"method": "HSEsol", "program": "our DFT code", "qualified_as": {"net spin moment": "in its own antiferromagnetic order"}, "notes": ["In a magnetic alloy or element, HSEsol has several states of the d orbitals, and one of lower symmetry may lie below this one. In our tests in HSE06 one did in four of eight such metals, by 0.04 to 0.21 eV per atom. Opposed spins can themselves lower the symmetry and reach such a state, so the difference between the two orders may be off by as much."], "values": {"magnetic order": "antiferromagnetic", "net spin moment": 0.0, "spin moment of Zr": 0.0, "spin moment of Co": 1.54}, "volume_above_measured_percent": 0.1, "vCPU_hours": 22, "longest_run": "Our DFT code, HSEsol relaxation (12 atoms, 108 k-points, spin-polarised, 6 steps): 30 min on 16 vCPUs (Intel Xeon)"}, {"method": "PBE0", "program": "our DFT code", "qualified_as": {"net spin moment": "in its own antiferromagnetic order"}, "notes": ["In a magnetic alloy or element, PBE0 has several states of the d orbitals, and one of lower symmetry may lie below this one. In our tests in HSE06 one did in four of eight such metals, by 0.04 to 0.21 eV per atom. Opposed spins can themselves lower the symmetry and reach such a state, so the difference between the two orders may be off by as much."], "values": {"magnetic order": "antiferromagnetic", "net spin moment": 0.0, "spin moment of Zr": 0.11, "spin moment of Co": 1.67}, "volume_above_measured_percent": 4.2, "vCPU_hours": 32, "longest_run": "Our DFT code, PBE0 relaxation (12 atoms, 108 k-points, spin-polarised, 5 steps): 58 min on 16 vCPUs (Intel Xeon)"}, {"method": "r²SCAN0", "program": "our DFT code", "notes": ["In a magnetic alloy or element, r²SCAN0 has several states of the d orbitals, and one of lower symmetry may lie below this one. In our tests in HSE06 one did in four of eight such metals, by 0.04 to 0.21 eV per atom. Opposed spins can themselves lower the symmetry and reach such a state, so the difference between the two orders may be off by as much."], "values": {"magnetic order": "ferrimagnetic", "net spin moment": 0.0, "spin moment of Zr": 0.32, "spin moment of Co": 1.83}, "volume_above_measured_percent": 6.7, "vCPU_hours": 25, "longest_run": "Our DFT code, r²SCAN0 relaxation (12 atoms, 108 k-points, spin-polarised, 6 steps): 30 min on 16 vCPUs (AMD EPYC)"}, {"method": "r²SCANh", "program": "our DFT code", "qualified_as": {"net spin moment": "in its own antiferromagnetic order"}, "notes": ["In a magnetic alloy or element, r²SCANh has several states of the d orbitals, and one of lower symmetry may lie below this one. In our tests in HSE06 one did in four of eight such metals, by 0.04 to 0.21 eV per atom. Opposed spins can themselves lower the symmetry and reach such a state, so the difference between the two orders may be off by as much."], "values": {"magnetic order": "antiferromagnetic", "net spin moment": 0.0, "spin moment of Zr": 0.06, "spin moment of Co": 1.49}, "volume_above_measured_percent": 2.7, "vCPU_hours": 18, "longest_run": "Our DFT code, r²SCANh relaxation (12 atoms, 108 k-points, spin-polarised, 6 steps): 32 min on 16 vCPUs (AMD EPYC)"}]}, "without_a_value": [{"methods": ["AM05 in VASP", "OFR2 in VASP"], "why": "It gave no result. The electrons did not reach self-consistency."}, {"methods": ["LAK in VASP", "MS2 in VASP"], "why": "It gave no result. The electrons settled in another state when the bands were calculated."}, {"methods": ["PBE+U in our DFT code"], "why": "Our set-up doesn't run it: PBE+U's Hubbard U and elements' energies were fitted to oxides, and don't hold in an alloy."}, {"methods": ["SCAN in VASP"], "why": "Our set-up doesn't run it."}]}